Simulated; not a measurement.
{"formula": "Fe3Si", "space_group": "Fm-3m", "property": "sound speeds, the Debye temperature, and rough estimates of the thermal conductivity", "method": {"name": "Christoffel's equation for sound, starting from the crystal as relaxed in r²SCAN+rVV10", "program": "dft", "run_in": "r²SCAN+rVV10", "by_quantity": ["Debye temperature, longitudinal speed of sound, transverse speed of sound: r²SCAN+rVV10, from the elastic constants"], "in_general": "The elastic constants, from strained cells in the ground state's own method, give the speeds and the Debye temperature. Cahill's model gives the conductivity of a glass, and Slack's formula a rough one for the crystal, with no scattering calculated and the anharmonicity guessed from Poisson's ratio. In our test on 51 measured crystals, with r²SCAN's elastic constants, Slack's was typically off by a factor of 2.6, either way. The ground state's own program gives the stresses. Our own scripts fit the elastic constants to them, and apply the published formulas."}, "values": {"longitudinal_sound_speed_of_a_polycrystal_in_km/s": 5.88, "shear_sound_speed_of_a_polycrystal_in_km/s": 2.76, "Debye_mean_of_the_sound_speeds_in_km/s": 2.8, "highest_sound_speed_in_any_direction_in_km/s": 7.01, "lowest_sound_speed_in_any_direction_in_km/s": 1.25, "acoustic_impedance_of_a_polycrystal_in_MRayl": 43.4, "Debye_temperature_from_the_elastic_constants_in_K": 374, "least_lattice_thermal_conductivity_at_300_K_by_Cahill's_model_in_W/(m_K)": 1.09, "lattice_thermal_conductivity_at_300_K_by_Slack's_formula_in_W/(m_K)": null}, "structure": {"cell": {"a": 5.605}, "sites": [["Fe", "4a", 0, 0, 0], ["Fe", "8c", 0.25, 0.25, 0.25], ["Si", "4b", 0.5, 0.5, 0.5]], "relaxed_in": "r²SCAN+rVV10", "starting_structure": "a measured one from the Crystallography Open Database"}, "notes_on_the_results": {"notes": ["Sound, from the elastic constants by the DFT code's r²SCAN+rVV10: in a polycrystal 5.88 km/s lengthwise and 2.76 in shear, from a bulk modulus of 180 GPa, a shear modulus of 56.3 GPa and a density of 7.38 g/cm³. Its acoustic impedance is 43.4 MRayl.", "The three waves' speeds in km/s are 5.15, 4.31 and 4.31 along a. Over all directions they range from 1.25 to 7.01.", "Debye temperature: 374 K, from a mean speed of 2.80 km/s, which is over the single crystal's directions and weights the slowest waves most.", "Cahill's model gives 1.09 W/(m K) at 300 K for the conductivity that its lattice would have as a glass, which is roughly the least that it could have.", "In r²SCAN+rVV10 it is a metal, whose electrons carry and scatter heat, so Slack's estimate is left out."]}, "run_times": {"this_calculation": ["r²SCAN+rVV10 relaxation in a fixed cell for the elastic constants, 3 runs (4 atoms, 19×19×19 k-mesh, spin-polarised): from 24 s (1 step) to 2.2 min (3 steps) on 16 vCPUs, summing to 3.9 min."]}}